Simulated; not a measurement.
{"series": "NiCp(NO)* + H* → Ni(NO)* + CpH* (CpH is cyclopentadiene, C5H6) (Cp is cyclopentadienyl, C5H5), on the clean faces of conductors", "what_changes": "the face", "about": "These values are gathered from the members' own records, and the series may have further members that aren't given here. A pair of members is compared in the methods that have both. The methods disagree on it if two put it in opposite orders, each by more than any stated margin, and it's otherwise too close to tell if one is within that margin. Signs are counted likewise. A percentage is null where the mean size is within the margin. Agreement between methods doesn't show that they're right.", "quantities": [{"quantity": "the reaction's energy, in eV", "methods_and_checks": ["Plane-wave PAW DFT. rev-vdW-DF2 made the structures and vibrations, from starts that learned potentials proposed, and r²SCAN+rVV10, optB88-vdW and RPBE are single points on those structures. optB88-vdW is close kin to rev-vdW-DF2, so their agreement shows little, and RPBE has no dispersion, so it binds large fragments too weakly. A star marks what is adsorbed. Each fragment is alone in its cell on a clean face, where a film that grows is crowded and rough. Energies are electronic, with no zero-point energy unless they say so. Against 9 binding energies of H, O and small molecules on Ru, Rh and Ir, derived from measurements, the mean absolute error was 0.33 eV (29% of the mean size) in rev-vdW-DF2, 0.49 (43%) in r²SCAN+rVV10, 0.33 (29%) in optB88-vdW and 0.29 (25%) in RPBE. In rev-vdW-DF2, all of them were too strong. RPBE's error is mostly that of NH₃ and two alkanes, which it binds too weakly or not at all. In rev-vdW-DF2, 7 differences between them of over 0.2 eV (0.61 on average) were 25% off, and 100% had the right sign. So rev-vdW-DF2 missed our pass mark (0.2 eV and 25%, with differences under 50% off and 85% right in sign). Trends between faces are barely tested. No measured case had a halogen, a precursor or a large ligand, or was on Mo or a compound. In all 26 whole reactions that were checked against tabulated enthalpies (of metal halides, carbonyls and RuO₄), all four methods put the way from the gaseous precursor to the film too far uphill, by a mean 1.6 to 1.9 eV a molecule (47% to 57% of the mean size). Their spread doesn't show this error, and how it's shared among the steps is unknown."], "members": [{"member": "Ni(111)", "note": "Ni(NO)* has a ligand that touches its Ni only by another atom than the usual N, which is 2.47 Å away.", "rev-vdW-DF2": 0.53, "r²SCAN+rVV10": 0.68, "optB88-vdW": 0.57, "RPBE": 0.97}, {"member": "NiAl(100)", "note": "NiCp(NO)* has a ring that lies on the slab, and holds its Ni by only one carbon, so it's well on the way to splitting.", "rev-vdW-DF2": -0.24, "r²SCAN+rVV10": 0.03, "optB88-vdW": -0.14, "RPBE": -0.73}, {"member": "NiAl(110)", "r²SCAN+rVV10": 1.71, "RPBE": 1.11}, {"member": "NiSi(010)", "rev-vdW-DF2": -0.54, "r²SCAN+rVV10": -0.62, "optB88-vdW": -0.4, "RPBE": -0.24}, {"member": "NiSi(111)", "rev-vdW-DF2": -0.19, "r²SCAN+rVV10": -0.07, "optB88-vdW": -0.01, "RPBE": -0.23}, {"member": "NiSi₂(111)", "rev-vdW-DF2": -0.34, "r²SCAN+rVV10": -0.2, "optB88-vdW": -0.16, "RPBE": -0.55}, {"member": "Ni₂Al₃(10-11)", "note": "Ni(NO)* has a ligand that touches its Ni only by another atom than the usual N, which is 3.09 Å away.", "rev-vdW-DF2": -0.46, "r²SCAN+rVV10": -0.32, "optB88-vdW": -0.45, "RPBE": -0.28}, {"member": "δ-Ni₂Si(100)", "note": "NiCp(NO)* has a ring that lies on the slab, and holds its Ni by only one carbon, so it's well on the way to splitting.", "rev-vdW-DF2": -0.12, "r²SCAN+rVV10": -0.08, "optB88-vdW": -0.18, "RPBE": -0.39}]}, {"quantity": "the barrier, as the rise from the reactants to the highest of them, the top and the products, in eV"}]}